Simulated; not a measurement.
{"formula": "AlPS4", "space_group": "I-4", "property": "dielectric response", "method": {"name": "r²SCAN perturbation theory, at 0 K", "program": "dft", "known_error": "In our tests against measurements, in r²SCAN, electronic permittivities of main-group and closed-shell compounds were typically 4% too high (65 crystals), and static ones under 20 were 4% off (85, mostly measured at room temperature)."}, "notes": ["The indices and the reflectance, at normal incidence, hold well below the gap and above the vibrations, and the polarisability is by Clausius and Mossotti's relation. A single permittivity is a mean over directions, and the single index and the reflectance follow from the mean electronic permittivity. The principal indices are listed lowest first, and the birefringence is their spread.", "Tensors have x along a and y in the plane of a and b, and a Born tensor is that of the atom at its site's listed position, with a row for each direction of the field.", "The listed frequencies are harmonic, at Γ and transverse, with each degenerate set given once. Stability away from Γ wasn't calculated.", "The static permittivity is for a cell that keeps its shape, so it leaves out any part from a piezoelectric strain.", "The remaining notes are on the crystal's structure and ground state.", "The gap in r²SCAN is typically 20 to 30% too narrow, by our tests."], "caution": "Some of these results are doubtful; see the notes after them.", "values": {"static_permittivity": 6.99, "electronic_permittivity": 4.74, "ionic_permittivity": 2.26, "refractive_index": 2.18, "principal_refractive_indices": [2.166, 2.166, 2.197], "birefringence": 0.031, "reflectance_below_the_gap": 0.137, "electronic_polarisability_Å3_per_formula_unit": 18.1, "static_permittivity_tensor": [[6.61, 0, 0], [0, 6.61, 0], [0, 0, 7.75]], "electronic_permittivity_tensor": [[4.69, 0, 0], [0, 4.69, 0], [0, 0, 4.83]], "born_charges_e": [{"site": "Al", "mean": 2.74, "tensor": [[2.71, 0.91, 0], [-0.91, 2.71, 0], [0, 0, 2.8]]}, {"site": "P", "mean": 2.96, "tensor": [[2.94, -0.84, 0], [0.84, 2.94, 0], [0, 0, 3.0]]}, {"site": "S", "mean": -1.43, "tensor": [[-1.81, 0.12, -0.74], [0.15, -1.01, 0.07], [-0.75, 0.04, -1.45]]}], "infrared_active_frequencies_cm-1": [110, 199, 243, 279, 388, 442, 510, 547], "permittivity_that_each_adds": [0.26, 0.5, 0.1, 0.0, 0.31, 0.65, 0.16, 0.27], "other_optical_frequencies_cm-1": [171, 284, 419], "highest_polar_longitudinal_frequency_cm-1": 580}, "structure": {"cell": {"a": 5.605, "c": 8.714}, "sites": [["Al", "2a", 0, 0, 0], ["P", "2c", 0, 0.5, 0.25], ["S", "8g", 0.221, 0.2802, 0.374]], "relaxed_in": "r²SCAN", "starting_structure": "a calculated one from the Open Quantum Materials Database"}, "ground_state": {"method": "r²SCAN", "program": "dft", "energy_above_hull_meV_per_atom": 15, "magnetic_order": "none"}, "notes_on_the_results": {"notes": ["The k-mesh may be coarse for the vibrations. It wasn't refined further, since a small error in their forces would change the static permittivity by under 4%.", "Of the 2.26 that the ions add to the mean permittivity, 0.65 comes from the vibration at 442 cm⁻¹ (kinetic energy 53% Al and 46% S), 0.50 from that at 199 cm⁻¹ (63% S and 34% Al) and 0.31 from that at 388 cm⁻¹ (62% S and 38% Al). The lowest vibration that adds 0.1 or more is at 110 cm⁻¹ (94% S), and adds 0.26. The polar vibrations' mean frequency, weighted by what each adds and taken over inverse squares, is 230 cm⁻¹.", "The lowest optical vibration's kinetic energy is 94% S, and the highest one's 60% P and 36% S.", "The remaining notes are on the crystal's structure and ground state.", "The crystal lies 15 meV per atom above another structure of this formula, one from the Materials Project in space group P-42c."]}, "run_times": {"this_property": ["r²SCAN DFPT Γ-point phonons, permittivity and Born charges with their ground state (6 atoms, 4×4×4 k-mesh, further k-points of its own for the field's response): 31 s on 4 vCPUs (Intel Xeon)."]}}